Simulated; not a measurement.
{"film": "Cu", "face": "Cu(111)", "precursor": "[Cu(iPr-amd)]2", "co_reactants": ["(CH3)3CNH2"], "abbreviations": {"HiPr-amd": "N,N'-diisopropylacetamidine, C8H18N2", "iPr-amd": "N,N'-diisopropylacetamidinate, C8H17N2"}, "about": "A calculated cycle of thermal atomic layer deposition (ALD), in growth on one face of the film itself, so it says nothing of nucleation on another material. Its values are calculated, and use a measurement only where they say so. The precursor and the process may never have been tried, and volatility wasn't calculated. * marks an adsorbed species, (g) a gas and (s) a solid. Formulas show which atoms are joined, and no multiple bonds.", "caveat": "In rev-vdW-DF2's tests of this slab with Cl, CO and an adatom, a finer k-mesh than the energies' moved an energy of adsorption by up to 0.02 eV (1.4%), a wider cell (where the site was the same) by 0.03 eV (2.2%), and more held layers by 0.04 eV (3.0%), where the percentages are of those energies' mean size.", "series": ["Thermal ALD on Cu(111) with (CH3)3CNH2, in which the metal's precursor changes", "Thermal ALD on Cu(111) from [Cu(iPr-amd)]2, in which the co-reactant changes", "Thermal ALD from [Cu(iPr-amd)]2 and (CH3)3CNH2, in which the film or its face changes"], "conditions": "[Cu(iPr-amd)]2 at 10 Pa for 2 s, then (CH3)3CNH2 at 100 Pa for 10 s, each followed by 5 s in vacuum. Single Cu(iPr-amd) units are in equilibrium with larger molecules, which are taken to land as such units with no barrier.", "method": {"slab": "The slab was cut from the crystal at rev-vdW-DF2's lattice (a = 3.608 Å), and is 6.2 Å thick, with its lowest 50% of atoms held.", "dft": "Plane-wave PAW DFT in our DFT code. Each adsorbed fragment and each step was calculated alone on a slab about 11 to 14 Å wide. Learned potentials proposed poses and paths, and rev-vdW-DF2 gave the structures and the adsorbates' harmonic vibrations. r²SCAN+rVV10, optB88-vdW and RPBE are single points on those. optB88-vdW is close kin to rev-vdW-DF2, so their agreement shows little. RPBE has no dispersion, and can leave a molecule unbound on those structures, which acts as a false barrier to its landing, so its kinetics means little for bulky precursors.", "network": "The steps were listed by rule: the loss of each ligand, the scissions of small fragments, chosen transfers of H and of ligands, and the ways to volatile products. A step outside that list may be faster. A metal complex or silane that any of our cycles doses is taken only in the pose in which it lands, even where a step makes it on the face. Some have a form that is lower by 0.2 to about 2 eV, so such a step can be far too slow. A larger ligand breaks down only by the one or two routes that a rough search with the learned potential PET-MAD found easiest, and takes H in one order. That choice matters: for one Ru precursor, adding other cycles' carbon fragments cut the growth 7 to 600 times, and the precursor's own deposition thousands of times.", "rates": "Harmonic transition-state theory, on the adsorbates' own modes less a saddle's lowest, with those under 50 cm⁻¹ raised to that, and ideal gases with their full entropy. There's no tunnelling, and equivalent paths count once. Diffusion and a molecule's landing in its adsorbed state are assumed to have no barrier. An atom joins or leaves a solid, with no barrier, as a bare adatom. On a flat face a lone one usually lies well above the solid, so the last ligand may leave more easily at a real step or island. A metal atom can also do so with one of the face's O, as at a kink, and in a further run with one halogen. Either can give etching, which may or may not be real. Where DFT's layers of a compound film's own elements, or of Al or Zn, gather into islands, atoms also pass straight between those and the solids, which can speed etching as well as growth, though a step's values are a lone adatom's. Other atoms first have to leave theirs.", "simulation": "Our own mean-field rate equations, with 15 sites a nm² and nothing fitted to measurements, ran from the clean face for up to 100 cycles. Residues can go on building up for thousands, so even a growth that isn't marked as still changing may later fall, or stop. By-products never return, one with a metal, Si or B but no C or H leaves no faster than its vapour pressure in that functional allows (where it isn't also a reactant, and the calculated solids and 100 Pa of O2 can make it up; RPBE's is often many powers of ten above the others', and can give false etching), and the face keeps its structure. In a cycle, residues stay on top and block the face, and a solid that their chemical potentials favour is only noted. The precursor was also run by itself, on the steps that all its cycles on this face share, and once more with its metal's carbides, nitrides, oxides and phosphides free to grow and one atomic layer of the film within reach. Any carbon of its own can also become graphite, with no barrier, in a third such run, and in no other. In those three its own O, and its N except on a nitride, are crowded as its other fragments are. No other solid has a surface of its own, so the model can miss the growth of an oxide that ends a real window. The cycles ended sooner only where they repeated exactly, or were very slow to integrate. Any others are marked as still changing if their deposit varied by over 5% plus 0.005 atoms a nm² in the last 30, unless they swing. A swing's mean can depend on the time steps. Bare foreign adatoms that are under 1e-20 a site name no solid, unless the face also holds islands of them, or bare carbon chains.", "crowding": "A fragment's binding weakens as in DFT's layers of it, or of one with the same two or more atoms other than H, and steeply beyond the densest, which a small cell can make too sharp for a large ligand. Any other, and NH3, is raised by the layer's spreading pressure times its van der Waals footprint, and if it's volatile by at most its binding. Any attraction in DFT's layers is left out, unless single atoms gather into islands. A gas with a calculated vapour pressure counts as volatile above 1e-4 Pa, a sharp switch that can itself start or stop the growth. Only this cycle's own layers lend their curves, so another cycle on this face may crowd the same fragment differently. A molecule that may lie on top of the layer takes almost no room, so one that evaporates slowly can pile up past a layer. A metal complex's saddle is raised as its reactants are, and any other by the mean of its two sides. There are no hydrogen bonds between unlike species, so NH3 and H2O are hindered too much. In 5678 of our rev-vdW-DF2 calculations of a fragment or a saddle in a layer of another, made after this rule was chosen, the mean rise was 0.52 eV, and 0.80 eV by this rule, whose mean error was 0.50 eV (77% of the rises' mean size). 40% of those layers were of O, CO, Cl or F, and 75% on pure metals. A full layer can jam, since a step's products need their whole size in it, which can give a false lack of growth. Growth can be very sensitive to those sizes: making one residue 7% smaller cut one cycle's a hundredfold, and giving fragments that differ only in H their own sizes, in place of one, moved some onsets by over 200 K, in several functionals alike. The model also assumes that H crowds only H, that bare metal atoms crowd only each other, that a co-reactant's own O, N, halogen, Si, B, Al or Zn species crowd only each other (but for O beside a halide or oxide precursor), and that all the rest crowd each other. In DFT's layers those groups do crowd each other. The assumption stands in for a real layer's defects and for reactions on top of it, so the groups' amounts can add up to more than a real face holds. One further run has a single group. Where a layer was calculated in two cells, and its lone fragment binds more strongly in the wider one than in the narrower, that gain is left out, as is any smaller repulsion."}, "checks_against_measurements": ["This model missed our pass mark against published processes (70% of each outcome right, and temperatures within 50 K, better than guessing their median and 75% in order). So did an earlier version, whose cases guided its changes. It ran at its own doses, on flat faces, and is fitted to no case, but wasn't built blind to any. Growth counted, self-limited or not, at any temperature that the paper tried, unless one foreign solid stayed favoured. The figures are rev-vdW-DF2's. Its new cases are too few for a pass. Of 6 processes that grew the metal, it grew it in 3, but all of those are just old cases with one more dose. In 6 that grew an oxide or a nitride, it grew no metal, but nothing else either. For 7 precursors, its temperatures of decomposition were a mean 219 K from the published ones (42% of the absolute temperature; +162 K with its sign), or 120 K (23%; +40 K) if their carbon can become graphite, against 85 K for guessing their median. Many of the published ones are only upper bounds, and one is disputed. On the old cases, which are no test of the changes, it grew the metal in 19 of the 24 that did (RPBE in 4, and rev-vdW-DF2 in 2 if every adsorbate crowds every other), and wrongly in 3 of the 11 that didn't. It was off by 78 K (16%; +58 K) in 18 lowest reported temperatures of growth, against 47 K for guessing, and by 267 K (50%; +255 K) in 8 of decomposition, or 126 K (24%; +37 K) with graphite, against 86 K. Temperatures outside 50 to 650 °C count as those ends, and without graphite 9 of the 15 precursors didn't decompose below 650 °C. Most of the processes that grew the metal burn the ligands of Ru, Rh or Ir, and none confirms the model's growth from a chloride, or of a silicide or an aluminide.", "The model also missed our pass mark on published processes for Co, Cu, Ni, Pt, W and four nitrides, with no silicide or aluminide among them. They were listed beforehand, but the model was then changed after runs on closely related cycles, and a few weren't calculated. In rev-vdW-DF2 it grew the metal in 13 of 15 that did (7 if every adsorbate crowds every other, and 4 in RPBE), though two of those were only a Cu precursor's own decomposition. The count stayed at 13 until more of nitrogen's steps were added, which made it 14, but that came after these results had been seen, so the gain is no test. It grew the metal in just 2 of 12 more that had been set aside as poorer tests. It grew a conducting nitride in 2 of 10 that did, and only from 450 °C. Of 28 that gave an oxide, another nitride or nothing, it wrongly grew the conductor in 11 (4 with that crowding), and nothing in 14. With O₂ or O₃ as the only co-reactant, all 12 processes of Co, Cu, Ni and W really gave oxides, but it gave the metal in 7. It was off by a mean 122 K (23% of the absolute temperature; +89 K with its sign) in 11 lowest reported temperatures of growth, most of all on the nitrides, against 79 K for guessing their median. In 11 temperatures of decomposition, many only bounds and none on Cu or Ni, it was off by 264 K (51%; +264 K), or 135 K (26%; +84 K) with graphite, against 66 K. Those figures count as 650 °C the 2 that didn't grow below that, and the 7 that didn't decompose (1 with graphite).", "Against the tabulated enthalpies of 26 whole reactions of 12 precursors (halides, carbonyls and RuO₄), for each molecule of precursor, the mean absolute error was 1.57 eV (47% of the mean size) in rev-vdW-DF2, 1.59 (47%) in r²SCAN+rVV10, 1.94 (57%) in optB88-vdW and 1.76 (52%) in RPBE. Every one was too far uphill in every method, so the methods' spread doesn't show this error. VASP repeated three of them in all but RPBE, and was a further 0.05 to 0.36 eV uphill (2% to 13% of the error). In rev-vdW-DF2, 93 differences between them of over 0.3 eV (5.1 on average) were 15% off, and 95% had the right sign. So rev-vdW-DF2 missed our pass mark (0.5 eV and 15%). For 3 that burn two precursors' ligands, the mean absolute error was 5.53 eV (8.9% of the mean size) in rev-vdW-DF2, 4.46 (7.1%) in r²SCAN+rVV10, 5.67 (9.1%) in optB88-vdW and 4.88 (7.8%) in RPBE. So rev-vdW-DF2 missed our pass mark (the same).", "Against 15 barriers of small molecules on Ru, Rh, Ir and NiAl, derived from measurements (three are those of functionals that match molecular beams, one of them RPBE), the mean absolute error was 0.41 eV (46% of the mean size) in rev-vdW-DF2, 0.50 (55%) in r²SCAN+rVV10, 0.35 (39%) in optB88-vdW and 0.16 (18%) in RPBE. On average rev-vdW-DF2 put the 7 from the gas 0.56 eV (77%) too low, the 5 splittings on the surface 0.29 eV (31%) too low and the 3 recombinations 0.28 eV (22%) too high. In rev-vdW-DF2, 29 differences between them of over 0.2 eV (0.87 on average) were 58% off, and 86% had the right sign. So rev-vdW-DF2 missed our pass mark (0.2 eV and 25%, with differences under 50% off and 85% right in sign). RPBE met it. Trends between faces are barely tested. No measured case had a halogen, a precursor or a large ligand, or was on Mo or a silicide.", "Against 9 binding energies of H, O and small molecules on Ru, Rh and Ir, derived from measurements, the mean absolute error was 0.33 eV (29% of the mean size) in rev-vdW-DF2, 0.49 (43%) in r²SCAN+rVV10, 0.33 (29%) in optB88-vdW and 0.29 (25%) in RPBE. In rev-vdW-DF2, all of them were too strong. RPBE's error is mostly that of NH₃ and two alkanes, which it binds too weakly or not at all. In rev-vdW-DF2, 7 differences between them of over 0.2 eV (0.61 on average) were 25% off, and 100% had the right sign. So rev-vdW-DF2 missed our pass mark (0.2 eV and 25%, with differences under 50% off and 85% right in sign). Trends between faces are barely tested. No measured case had a halogen, a precursor or a large ligand, or was on Mo or a compound."], "this_network": {"fragments": 84, "steps": {"with a saddle": 129, "with an estimated top": 1}, "layers": 12}, "how_steps_are_given": "Each functional's list is the reaction energy and the barrier (electronic, in eV), and log10 of the rate constant per second at 200, 300 and 400 °C. All are for the bare face, and count from reactants that lie apart, so crowding changes them. A rate is the constant times each reactant's coverage, and a landing's is for one site at its dose's pressure. The bonds and the prefactor are rev-vdW-DF2's, and the prefactor goes with the electronic barrier at 300 °C. The lists of fastest steps rank only scissions, chosen transfers and desorption, and not additions or most other reverse steps, which may be faster.", "cycle": {"simulation": "rev-vdW-DF2's at 50 °C", "outcome": "unlimited growth", "its last cycle's balance for each Cu atom, to two figures, without traces but with side reactions, which an endless supply of gas can make huge": "0.5 [Cu(iPr-amd)]2(g) → Cu(s) + 0.5 HiPr-amd(g) + 0.5 CH3CH(CH3)NC(CH3)NC(CH3)CH3(g)", "route": "One closed route along that cycle's net flows, for one unit of Cu. Others run beside it, so its net reaction needn't be the balance. On balance this route takes up no (CH3)3CNH2.", "net": {"reaction": "1/2 [Cu(iPr-amd)]2(g) → Cu(s) + 1/2 HiPr-amd(g) + 1/2 CH3CH(CH3)NC(CH3)NC(CH3)CH3(g)", "electronic energy, and free energy at 200, 300 and 400 °C with each gas at 1 bar, in eV": {"rev-vdW-DF2": [-0.09, -0.66, -0.77, -0.88], "r²SCAN+rVV10": [-0.15, -0.72, -0.83, -0.95], "optB88-vdW": [-0.02, -0.59, -0.7, -0.81], "RPBE": [-0.32, -0.89, -1.0, -1.11]}, "agreement": "The functionals agree on the sign at 300 °C, where they differ by up to 0.30 eV, or 36% of its mean size.", "by_other_methods": {"about": "Enthalpy at 298 K, partly from measurement. The gases and the solid's free atoms are in each method, in Gaussians, with rev-vdW-DF2's vibrations. The atoms condense by their elements' measured enthalpies of sublimation (CRC Handbook, 2000), and a compound forms from its elements in rev-vdW-DF2. It has no spin–orbit coupling, whose lowering of a heavy atom would put deposition further downhill. No rate or simulation uses it. Against the tabulated enthalpies of 12 reductions of gaseous halides and oxides by H₂, the mean absolute error was 0.46 eV (20% of the mean size) in ωB97M-V, 0.55 (23%) in ωB97M(2) and 0.35 (15%) in CCSD(T). So ωB97M-V missed our pass mark (0.5 eV and 15%). On the 26 reactions by which the slabs' methods were checked, the mean absolute error was 0.72 eV (21% of the mean size) in ωB97M-V, 0.85 (25%) in ωB97M(2) and 0.32 (9.4%) in CCSD(T). On the 3 that burn ligands, the mean absolute error was 1.68 eV (2.7% of the mean size) in ωB97M-V, 1.68 (2.7%) in ωB97M(2) and 0.32 (2.1%) in CCSD(T) (on the 1 that gave a value). No scored case had Rh or Ir.", "enthalpy_at_25_°C_eV": {"ωB97M-V": -0.06, "ωB97M(2)": 0.32}}}, "doses": [{"dose": "[Cu(iPr-amd)]2", "sum": "1/2 [Cu(iPr-amd)]2(g) → Cu(s) + 1/2 HiPr-amd(g) + 1/2 CH3CH(CH3)NC(CH3)NC(CH3)CH3(g)", "steps": [{"step": "[Cu(iPr-amd)]2(g) → 2 Cu(iPr-amd)*", "times": "1/2", "rev-vdW-DF2": [-1.48, 0.0, 3.6, 3.6, 3.5], "r²SCAN+rVV10": [-2.2, 0.0, 3.6, 3.6, 3.5], "optB88-vdW": [-1.76, 0.0, 3.6, 3.6, 3.5], "RPBE": [1.19, 1.19, -14.8, -12.5, -10.8]}, {"step": "Cu(iPr-amd)* → Cu* + iPr-amd*", "rev-vdW-DF2": [0.18, 0.39, 8.2, 8.9, 9.4], "r²SCAN+rVV10": [0.2, 0.37, 8.4, 9.0, 9.5], "optB88-vdW": [0.2, 0.4, 8.0, 8.8, 9.3], "RPBE": [0.36, 0.73, 4.5, 5.8, 6.8], "bonds_at_the_saddle": "Cu–N 3.59 Å", "log10_prefactor": 12.3}, {"step": "iPr-amd* → CH3CH(CH3)NC(CH3)NC(CH3)CH3* + H*", "times": "1/2", "rev-vdW-DF2": [0.65, 1.07, 3.3, 5.0, 6.3], "r²SCAN+rVV10": [0.49, 1.08, 3.2, 5.0, 6.2], "optB88-vdW": [0.74, 1.12, 2.8, 4.6, 5.9], "RPBE": [0.98, 1.2, 2.0, 3.9, 5.3], "bonds_at_the_saddle": "C–H 1.86 Å", "log10_prefactor": 14.5}, {"step": "iPr-amd* + H* → HiPr-amd*", "times": "1/2", "rev-vdW-DF2": [-0.19, 0.75, 5.6, 7.0, 8.0], "r²SCAN+rVV10": [0.04, 0.89, 4.2, 5.8, 7.0], "optB88-vdW": [-0.23, 0.8, 5.2, 6.6, 7.7], "RPBE": [-0.55, 0.78, 5.4, 6.8, 7.8], "bonds_at_the_saddle": "N–H 1.54 Å", "log10_prefactor": 13.6}, {"step": "HiPr-amd* → HiPr-amd(g)", "times": "1/2", "rev-vdW-DF2": [1.07, 1.07, 7.7, 9.5, 10.8], "r²SCAN+rVV10": [1.36, 1.36, 4.6, 6.9, 8.6], "optB88-vdW": [1.24, 1.24, 5.8, 8.0, 9.5], "RPBE": [-0.47, 0.0, 13.0, 13.1, 13.1], "log10_prefactor": 18.9}, {"step": "CH3CH(CH3)NC(CH3)NC(CH3)CH3* → CH3CH(CH3)NC(CH3)NC(CH3)CH3(g)", "times": "1/2", "rev-vdW-DF2": [1.03, 1.03, 9.4, 11.2, 12.4], "r²SCAN+rVV10": [1.54, 1.54, 3.9, 6.7, 8.6], "optB88-vdW": [1.11, 1.11, 8.5, 10.5, 11.8], "RPBE": [-1.11, 0.0, 13.0, 13.1, 13.1], "log10_prefactor": 20.2}, {"step": "Cu* → Cu(s)", "reaction_energy_eV": {"rev-vdW-DF2": -0.81, "r²SCAN+rVV10": -0.97, "optB88-vdW": -0.76, "RPBE": -0.7}}]}]}, "competing_reactions": {"fastest_steps_of_each_reactant_and_ligand": {"Cu(iPr-amd)*": [{"step": "Cu(iPr-amd)* → Cu* + iPr-amd*", "values": "as above"}, {"step": "Cu(iPr-amd)* → Cu(CH3CH(CH3)NC(CH3)NC(CH3)CH3)* + H*", "rev-vdW-DF2": [-0.06, 0.79, 6.9, 8.1, 8.9], "r²SCAN+rVV10": [-0.04, 0.82, 6.5, 7.8, 8.6], "optB88-vdW": [-0.01, 0.83, 6.4, 7.6, 8.5], "RPBE": [-0.53, 0.73, 7.5, 8.6, 9.3], "bonds_at_the_saddle": "C–H 1.62 Å", "log10_prefactor": 15.0}, {"step": "Cu(iPr-amd)* + H* → Cu* + HiPr-amd*", "note": "Its top is the highest of several saddles.", "rev-vdW-DF2": [-0.01, 0.77, 5.3, 6.7, 7.6], "r²SCAN+rVV10": [0.24, 0.88, 4.1, 5.6, 6.8], "optB88-vdW": [-0.03, 0.81, 4.8, 6.3, 7.3], "RPBE": [-0.19, 0.99, 2.9, 4.7, 6.0], "bonds_at_the_saddle": "Cu–N 1.99 Å, N–H 1.62 Å", "log10_prefactor": 13.4}, {"step": "Cu(iPr-amd)* → Cu(iPr-amd)(g)", "rev-vdW-DF2": [2.94, 2.94, -11.4, -6.1, -2.4], "r²SCAN+rVV10": [3.56, 3.56, -18.1, -11.6, -7.1], "optB88-vdW": [3.12, 3.12, -13.3, -7.7, -3.8], "RPBE": [1.17, 1.17, 7.4, 9.4, 10.8], "log10_prefactor": 19.7}], "(CH3)3CNH2*": [{"step": "(CH3)3CNH2* → (CH3)3CNH2(g)", "rev-vdW-DF2": [0.9, 0.9, 8.1, 9.6, 10.6], "r²SCAN+rVV10": [1.12, 1.12, 5.8, 7.7, 9.0], "optB88-vdW": [0.99, 0.99, 7.2, 8.8, 10.0], "RPBE": [-0.03, 0.0, 13.0, 13.1, 13.1], "log10_prefactor": 17.6}, {"step": "(CH3)3CNH2* → CH3C(CH2)(CH3)NH2* + H*", "rev-vdW-DF2": [0.83, 1.48, -1.8, 0.7, 2.4], "r²SCAN+rVV10": [0.67, 1.42, -1.1, 1.3, 2.9], "optB88-vdW": [0.89, 1.58, -2.8, -0.2, 1.7], "RPBE": [1.1, 1.77, -4.9, -1.9, 0.2], "bonds_at_the_saddle": "C–H 1.77 Å", "log10_prefactor": 13.7}], "iPr-amd*": [{"step": "iPr-amd* → CH3CH(CH3)NC(CH3)NC(CH3)CH3* + H*", "values": "as above"}]}, "the_precursor_alone": {"about": "One dose and purge of the precursor on the clean face at 400 °C, in rev-vdW-DF2's simulation.", "gases_given_off_less_taken_up_per_nm2": {"CH3CH(CH3)NC(CH3)NC(CH3)CH3(g)": 18000, "[Cu(iPr-amd)]2(g)": -10000, "H2(g)": 7600, "HiPr-amd(g)": 2800, "CH3CN(g)": 0.072, "CH3CCH(g)": 0.026, "CH4(g)": 0.018}, "left_on_each_nm2": {}, "one_of_its_routes": "[Cu(iPr-amd)]2(g) → 2 Cu(s) + 2 CH3CH(CH3)NC(CH3)NC(CH3)CH3(g) + H2(g)", "steps": [{"step": "[Cu(iPr-amd)]2(g) → 2 Cu(iPr-amd)*", "values": "as above"}, {"step": "Cu(iPr-amd)* → Cu* + iPr-amd*", "times": "2", "values": "as above"}, {"step": "iPr-amd* → CH3CH(CH3)NC(CH3)NC(CH3)CH3* + H*", "times": "2", "values": "as above"}, {"step": "CH3CH(CH3)NC(CH3)NC(CH3)CH3* → CH3CH(CH3)NC(CH3)NC(CH3)CH3(g)", "times": "2", "values": "as above"}, {"step": "2 H* → H2*", "rev-vdW-DF2": [0.37, 0.91, 4.5, 6.2, 7.4], "r²SCAN+rVV10": [0.67, 1.01, 3.6, 5.4, 6.7], "optB88-vdW": [0.27, 0.94, 4.3, 6.0, 7.2], "RPBE": [0.19, 0.94, 4.3, 6.0, 7.2], "bonds_at_the_saddle": "H–H 1.00 Å", "log10_prefactor": 14.2}, {"step": "H2* → H2(g)", "rev-vdW-DF2": [0.04, 0.04, 11.2, 11.1, 11.0], "r²SCAN+rVV10": [0.05, 0.05, 11.1, 11.1, 11.0], "optB88-vdW": [0.05, 0.05, 11.1, 11.0, 11.0], "RPBE": [-0.02, 0.0, 11.9, 11.6, 11.5], "log10_prefactor": 11.4}, {"step": "Cu* → Cu(s)", "times": "2", "values": "as above"}]}, "by_thermodynamics": {"about": "Each reactant's most favourable overall reaction by itself or with the film, whatever its rate, among the calculated solids and this network's gases, by rev-vdW-DF2's free energy at 300 °C.", "[Cu(iPr-amd)]2": {"reaction": "[Cu(iPr-amd)]2(g) → 2 Cu(s) + 15/2 C(s) + 2 N2(g) + 17/2 CH4(g)", "electronic energy, and free energy at 200, 300 and 400 °C with each gas at 1 bar, in eV": {"rev-vdW-DF2": [-4.0, -11.11, -12.42, -13.7], "r²SCAN+rVV10": [-4.18, -11.29, -12.59, -13.87], "optB88-vdW": [-4.13, -11.24, -12.54, -13.82], "RPBE": [-5.37, -12.48, -13.78, -15.06]}, "agreement": "The functionals agree on the sign at 300 °C, where they differ by up to 1.36 eV, or 11% of its mean size."}, "(CH3)3CNH2": {"reaction": "(CH3)3CNH2(g) → 5/4 C(s) + 1/2 N2(g) + 11/4 CH4(g)", "electronic energy, and free energy at 200, 300 and 400 °C with each gas at 1 bar, in eV": {"rev-vdW-DF2": [-0.53, -2.19, -2.48, -2.77], "r²SCAN+rVV10": [-0.49, -2.15, -2.44, -2.73], "optB88-vdW": [-0.62, -2.29, -2.58, -2.87], "RPBE": [-0.92, -2.58, -2.88, -3.17]}, "agreement": "The functionals agree on the sign at 300 °C, where they differ by up to 0.44 eV, or 17% of its mean size."}}, "decomposition_in_the_gas": {"method": "Single points in Gaussian bases in our DFT code, on PBE0-D3(BJ) structures, for the single steps that a search with the learned potential OrbMol-v2 found likeliest. Saddles have transition-state theory's rates, and bonds that break without one a ceiling, from rejoining at every collision. The rates are for 10 Pa of the vapour in 100 Pa of N2, and are forward ones alone, so less is lost where the products rejoin. Surfaces, chains and routes of several steps aren't counted, and can be far faster. Against 5 measured rates of silanes' and aluminium alkyls' eliminations at high pressure, the rates were off by a mean factor of 18.1 in ωB97M-V, 19.8 in PBE0-D3(BJ) and 86.0 in r²SCAN-D4. As free-energy barriers, in ωB97M-V, 8 differences between them of over 0.2 eV (0.68 on average) were 29% off, and 100% had the right sign. So ωB97M-V missed our pass mark (tenfold, with differences under 50% off and 85% right in sign). No transition metal's rate was checked, nor the slowing at low pressure. These rates aren't in the simulation.", "[Cu(iPr-amd)]2": {"fastest_at_400_°C": "Cu(iPr-amd) → CuH + CH3CH(CH3)NC(CH3)NC(CH3)CH3", "doubts": ["These are the rates of the route through single Cu(iPr-amd) alone, and neither the vapour's rate nor a ceiling on it: at 300 °C it's mostly oligomers, which may decompose far faster by themselves."], "log10 of the calculated channels' forward rate per second at 200, 300 and 400 °C": {"ωB97M-V": [-9.6, -4.2, -0.9], "PBE0-D3(BJ)": [-11.1, -5.0, -1.5], "r²SCAN-D4": [-12.3, -6.6, -3.1], "ωB97M(2)": [-13.4, -6.9, -2.8]}, "notes_on_the_results": {"doubts": ["The splitting of Cu2(iPr-amd)2 isn't counted as decomposition. In ωB97M-V, under 0.1% of the formula units in 10 Pa are single Cu(iPr-amd) at 100 °C, and under 0.1% at 400 °C. The total lacks their reactions with each other, and the oligomers' own channels."]}}, "(CH3)3CNH2": {"fastest_at_400_°C": "(CH3)3CNH2 → CH3C(CH3)NH2 + CH3", "log10 of a ceiling on the calculated channels' forward rate per second at 200, 300 and 400 °C": {"ωB97M-V": [-17.9, -11.6, -7.0], "PBE0-D3(BJ)": [-16.1, -9.9, -5.6], "r²SCAN-D4": [-13.8, -7.9, -3.9], "ωB97M(2)": [-18.6, -12.3, -7.6], "CCSD(T)": [-18.3, -11.8, -7.1]}}}}, "simulated_growth": {"about": "Simulated every 25 °C. Growth is the metal's atoms a nm² in the last cycle, and counts from 0.15. It's unlimited, as in chemical vapour deposition, if it's over 30 or if a dose of the precursor by itself still deposits over a quarter as much after 200 to 1,900 s of it, on the shared steps, which lack any traps or routes that this cycle's add. That deposit may then still be changing, by tenfold or more. What one reactant deposits otherwise is named at about that share, and etching is a net loss of the metal. Such rates assume an endless supply of gas. Self-limited growth needn't be saturated, since the cycle may clear the residues that stop a reactant by itself. A window is where growth is self-limited, the metal's share of the deposit is within 9 at.% of the film's, the precursor doesn't go on depositing with its residues, and no foreign solid is named. One is named only if it's favoured at the end of every dose (in unlimited growth, of the precursor's), among the elements and the incomplete set of compounds, nearly all binary, that were calculated. The face also has to hold over one atom a nm² of each of its foreign elements, even if only in whole ligands, so a solid may be favoured within a window too. Of several, the one that gains most for each of its atoms is named, though another may be more stable. All four functionals put every checked deposition from a halide, a carbonyl or RuO4 too far uphill, by about half of its enthalpy's mean size, so a lack of growth, or etching, may be false even where they agree.", "doubt": "As the precursor lands, a ligand already lets go of much of its hold on the metal, so its binding includes that, and its first barriers aren't those of the whole molecule. Whether a search finds such a form is partly chance, and can make similar precursors' binding differ by over 2 eV. The precursor's carbon has no sink in the model's main runs, so any that stays shuts the face, and limits the growth by assumption. A lack of deposition by the precursor alone, or a window's upper end, is therefore no sign that it's stable. In the other limit, if its carbon can also become graphite with no barrier, which may be too easy, the precursor alone first goes on depositing at 50 °C in rev-vdW-DF2. Only bare C atoms and chains become graphite, so any other fragments can jam the face, and delay that by over 100 K.", "rev-vdW-DF2": {"outcomes": {"50 to 300 °C": "unlimited growth", "325 to 650 °C": "unlimited growth, with solid C favoured"}, "°C": [100, 150, 200, 250, 300, 350, 400], "Cu in a cycle": [8.5, 65, 250, 1200, 4300, 12000, 21000], "Cu from the precursor alone, with no sink for its carbon": [5.0, 32, 250, 1200, 4300, 12000, 21000], "Cu from the precursor alone, if its residues can form solids, and its carbon graphite, with no barrier": [5.0, 32, 250, 1200, 4300, 12000, 21000], "still_changing_in_the_last_cycle": "75 °C", "C left in broken ligands by its first dose": [4.0, 13, 1.1, 0.5, 0.12, 0.018, 0.015]}, "r²SCAN+rVV10": {"outcomes": {"50 to 275 °C": "unlimited growth", "300 to 650 °C": "unlimited growth, with solid C favoured"}, "°C": [100, 150, 200, 250, 300, 350, 400], "Cu in a cycle": [5.9, 510, 5800, 30000, 110000, 210000, 200000], "Cu from the precursor alone, with no sink for its carbon": [5.7, 550, 5900, 31000, 110000, 210000, 200000], "Cu from the precursor alone, if its residues can form solids, and its carbon graphite, with no barrier": [5.7, 550, 5900, 31000, 110000, 210000, 200000], "C left in broken ligands by its first dose": [11, 10, 10, 10, 4.0, 2.3, 2.2]}, "optB88-vdW": {"outcomes": {"50 to 350 °C": "unlimited growth", "375 to 650 °C": "unlimited growth, with solid C favoured"}, "°C": [100, 150, 200, 250, 300, 350, 400], "Cu in a cycle": [11, 120, 440, 2200, 8400, 24000, 55000], "Cu from the precursor alone, with no sink for its carbon": [11, 61, 430, 2200, 8400, 24000, 55000], "Cu from the precursor alone, if its residues can form solids, and its carbon graphite, with no barrier": [11, 61, 430, 2200, 8400, 24000, 55000], "C left in broken ligands by its first dose": [2.7, 9.6, 1.2, 0.52, 0.43, 0.065, 0.022]}, "RPBE": {"outcomes": {"50 to 300 °C": "no growth of Cu", "325 to 625 °C": "no growth of Cu, with solid C favoured", "650 °C": "unlimited growth, with solid C favoured"}, "°C": [100, 150, 200, 250, 300, 350, 400], "Cu in a cycle": [0, 0, 0, 0, 0, 0, 0], "Cu from the precursor alone, with no sink for its carbon": [0, 0, 0, 0, 0, 0, 0], "Cu from the precursor alone, if its residues can form solids, and its carbon graphite, with no barrier": [0, 0, 0, 0, 0, 0, 0], "C left in broken ligands by its first dose": [0, 0, 0, 0, 0.013, 0.092, 0.44], "at_400_°C_where_the_cycles_give_no_growth": {"left_on_each_nm2": {"Cu(CH3CH(CH3)NC(CH3)NC(CH3)CH3)*": 0.65}, "most_limiting_step": "The face is still slowly filling with C and N, of which the doses remove less than they bring."}}, "rev-vdW-DF2, if every adsorbate crowds every other": {"50 to 325 °C": "unlimited growth", "350 to 650 °C": "unlimited growth, with solid C favoured"}}, "one_simulated_cycle": {"about": "Cycle 100 of rev-vdW-DF2's simulation at 50 °C, on each nm². Only the largest amounts are given.", "doses": [{"dose": "[Cu(iPr-amd)]2", "gases_given_off_less_taken_up": {"[Cu(iPr-amd)]2(g)": -0.67, "HiPr-amd(g)": 0.56, "CH3CH(CH3)NC(CH3)NC(CH3)CH3(g)": 0.39}, "left_after_its_purge": {"Cu(CH3CH(CH3)NC(CH3)NC(CH3)CH3)*": 0.37, "iPr-amd*": 0.33, "CH3CH(CH3)NC(CH3)NC(CH2)CH3*": 0.32, "CH3CH(CH3)NC(CH3)NC(CH2)CH2*": 0.093}}, {"dose": "(CH3)3CNH2", "gases_given_off_less_taken_up": {"CH3CH(CH3)NC(CH3)NC(CH3)CH3(g)": 0.28, "HiPr-amd(g)": 0.11}, "left_after_its_purge": {"Cu(CH3CH(CH3)NC(CH3)NC(CH3)CH3)*": 0.37, "CH3CH(CH3)NC(CH3)NC(CH2)CH3*": 0.18, "CH3CH(CH3)NC(CH3)NC(CH2)CH2*": 0.13}}], "atoms_still_piling_up_in_each_cycle": {"H": 0.029, "C": 0.014}}, "simulated_window_up_to_400_°C": {"rev-vdW-DF2": "none", "r²SCAN+rVV10": "none", "optB88-vdW": "none", "RPBE": "none", "agreement": "No functional has one.", "rev-vdW-DF2, if every adsorbate crowds every other": "none"}}